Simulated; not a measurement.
{"property": "migration barrier of a dopant or an impurity", "host": "BeO", "host_structure": "wurtzite", "guest": "Hf", "defect": "interstitial Hf", "charge": 2, "unpaired_electrons": 0, "choice_of_charge": "A rough first look in r²SCAN tried the charges +4, +3 and +2. This one was taken as the lowest of those over part of the gap. It needn't be the stable one at a given Fermi level.", "definition": "The highest point of the lowest path that was found on which the guest can travel without end in at least one direction, counted from the defect's lowest form (a form is a relaxed local minimum), at a fixed charge and spin. As for diffusion in equilibrium, the path needn't pass through that form, though a guest that starts there has to get out of it first. The guest may take a host atom's site while that atom stays beside it (within 3.3 Å for the lowest form, unless the path has a lower one, and about 4.6 Å on the way, or 0.3 Å more in the larger cell). It leaves out the energy to form the defect, and any trapping at others.", "method": "Plane-wave PAW DFT in our DFT code, on the host's r²SCAN lattice, with the supercell fixed and all atoms free. Forms were relaxed from many starts and joined by climbing-image elastic bands, in r²SCAN at 420 eV, in 144 sites with one mean-value k-point. The search then went on from its low forms and hops in 432 sites with the Γ point. In all it took 352 relaxations and 391 bands in r²SCAN. r²SCAN's barrier is from single points on the deciding structures, at 520 eV with one mean-value k-point. HSE06's adds to each of those the change from r²SCAN to HSE06 in the 144-site cell, where both relaxed the forms and the bands. HSE06 had no search of its own. The barrier has no spin polarisation. Single points at 420 eV, with the searches' k-points, then tested the lowest form and the highest saddle against r²SCAN's triplet and, if that lay under 2.5 eV above, against a start with opposite spins. Warnings about magnetism can come from those. A charged cell has a uniform background, and no correction, which would nearly cancel in a barrier. There is no zero-point, thermal, spin–orbit or added dispersion term.", "known_errors": "Against measured barriers of interstitials, r²SCAN missed 13 in covalent semiconductors, mostly silicon, by 0.11 eV on average (at worst 0.75 too low); 5 of H, Li and He in TiO₂, SnO₂ and In₂O₃ by 0.42 eV on average (at worst 1.15 too low); and 10 loosely measured ones, most in nitrides, by 0.43 eV on average (at worst 1.15 too low). HSE06 did about as well. None was of a halogen or in HfO₂, ZrO₂ or Al₂O₃, and a measured barrier can include trapping or be along a harder direction. The search can miss a lower form or path. A second one, with other random starts and twice the effort, moved 3 of 97 barriers by over 0.1 eV. VASP, on the same structures, came within 0.02 eV of 18 r²SCAN barriers of closed-shell defects in hosts with a gap, on average, and 0.11 at worst.", "migration_barrier_eV": {"r2SCAN": 2.2, "HSE06": 2.14}, "r2SCAN_barrier_is_for_travel": "within the (0 0 1) plane", "directions": {"about": "These are r²SCAN's as relaxed, and those by extent count from form A. Directions and planes are in the conventional cell, and stand for their equivalents, which together may span more dimensions than one path does. All but the lowest had a lighter search, and so are upper bounds.", "r2SCAN_barriers_by_extent_of_travel_eV": {"within the (0 0 1) plane": 2.2, "in all three dimensions": 2.51}, "if_it_never_rests_on_a_host_site": {"r2SCAN_barrier_eV": 1.15, "from_a_form_whose_r2SCAN_energy_is_eV": 1.69, "which_is": "Hf between the sites, with a displaced Be atom 2.2 Å from it. Nearest to the guest are 4 O at 1.98 to 2.08 Å, 3 Be at 2.20 to 2.46 Å and 2 O at 2.29 to 2.30 Å."}}, "path": {"about": "Structures and energies here are r²SCAN's as relaxed, before the final single points, and energies count from form A. A letter stands for all of a form's copies by symmetry, and a hop may be taken either way. Up to five of the lowest forms are listed, with those on the path. Other atoms than those named may lie well off their sites.", "forms": {"A": {"r2SCAN_energy_eV": 0.0, "is": "Hf 0.4 Å from a site of Be, with a displaced Be atom 2.2 Å from it. Nearest to the guest are 5 O at 1.94 to 2.22 Å and 1 Be at 2.24 Å."}, "B": {"r2SCAN_energy_eV": 0.23, "is": "Hf on a site of Be, with a displaced Be atom 2.4 Å from it. Nearest to the guest are 4 O at 1.96 to 2.03 Å and 1 Be at 2.38 Å."}, "C": {"r2SCAN_energy_eV": 0.31, "is": "Hf 0.4 Å from a site of Be, with a displaced Be atom 2.5 Å from it. Nearest to the guest are 4 O at 1.95 to 2.12 Å."}, "D": {"r2SCAN_energy_eV": 0.32, "is": "Hf on a site of Be, with a displaced Be atom 2.5 Å from it. Nearest to the guest are 4 O at 1.93 to 2.05 Å."}, "E": {"r2SCAN_energy_eV": 0.37, "is": "Hf 0.5 Å from a site of Be, with a displaced Be atom 2.6 Å from it. Nearest to the guest are 4 O at 1.94 to 2.16 Å, 1 O at 2.39 Å and 1 Be at 2.41 Å."}, "F": {"r2SCAN_energy_eV": 0.43, "is": "Hf 0.3 Å from a site of Be, with a displaced Be atom 2.3 Å from it. Nearest to the guest are 4 O at 1.94 to 2.08 Å and 1 Be at 2.28 Å."}, "G": {"r2SCAN_energy_eV": 0.91, "is": "Hf 0.4 Å from a site of Be, with a displaced Be atom 3.9 Å from it. Nearest to the guest are 4 O at 1.94 to 2.07 Å and 1 Be at 2.28 Å."}, "H": {"r2SCAN_energy_eV": 1.41, "is": "Hf 0.4 Å from a site of Be, with a displaced Be atom 3.5 Å from it. Nearest to the guest are 3 O at 1.93 to 2.05 Å, 1 Be at 2.26 Å and 1 O at 2.27 Å."}, "I": {"r2SCAN_energy_eV": 1.96, "is": "Hf between the sites, with a displaced Be atom 2.2 Å from it. Nearest to the guest are 3 O at 1.92 to 2.00 Å, 3 Be at 2.18 to 2.32 Å and 3 O at 2.27 to 2.28 Å."}, "J": {"r2SCAN_energy_eV": 1.97, "is": "Hf between the sites. Nearest to the guest are 6 O at 2.00 to 2.20 Å and 5 Be at 2.25 to 2.49 Å."}, "K": {"r2SCAN_energy_eV": 1.98, "is": "Hf between the sites. Nearest to the guest are 6 O at 1.96 to 2.25 Å and 3 Be at 2.21 to 2.44 Å."}, "L": {"r2SCAN_energy_eV": 2.11, "is": "Hf between the sites. Nearest to the guest are 6 O at 2.07 to 2.24 Å and 5 Be at 2.23 to 2.48 Å."}}, "hops": [{"hop": 1, "between": ["A", "D"], "largest_moves": "Be by 1.6 Å, Be by 1.1 Å and Hf by 0.4 Å", "r2SCAN_energies_along_it_eV": [0.0, 0.4, 0.49, 0.41, 0.35, 0.32]}, {"hop": 2, "between": ["D", "H"], "largest_moves": "Be by 1.6 Å and Hf by 0.5 Å", "r2SCAN_energies_along_it_eV": [0.32, 0.35, 0.44, 0.64, 1.17, 1.6, 1.49, 1.41]}, {"hop": 3, "between": ["H", "F"], "largest_moves": "Be by 1.4 Å and Hf by 0.6 Å", "r2SCAN_energies_along_it_eV": [1.41, 1.6, 1.29, 0.82, 0.5, 0.43]}, {"hop": 4, "between": ["F", "G"], "largest_moves": "Be by 1.1 Å and Hf by 0.6 Å", "r2SCAN_energies_along_it_eV": [0.43, 0.59, 0.82, 1.12, 0.91]}, {"hop": 5, "between": ["I", "G"], "largest_moves": "Be by 1.0 Å, Be by 0.9 Å and Hf by 0.8 Å", "r2SCAN_energies_along_it_eV": [1.96, 2.13, 1.99, 1.65, 1.12, 0.91]}, {"hop": 6, "between": ["I", "K"], "largest_moves": "Be by 0.9 Å", "r2SCAN_energies_along_it_eV": [1.96, 2.03, 2.12, 2.05, 1.98]}, {"hop": 7, "between": ["J", "K"], "largest_moves": "Be by 0.7 Å and Hf by 0.4 Å", "r2SCAN_energies_along_it_eV": [1.97, 1.98, 1.98, 2.06, 1.98]}, {"hop": 8, "between": ["J", "L"], "largest_moves": "Be by 1.3 Å", "r2SCAN_energies_along_it_eV": [1.97, 2.1, 2.2, 2.12, 2.11], "is_the_highest": true}], "a_sequence_of_hops_that_repeats": [1, 2, 3, 4, 5, 6, 7, 8, 8, 7, 6, 5, 4, 3, 2, 1], "at_the_highest_saddle": "Nearest to the guest are 6 O at 1.97 to 2.27 Å and 4 Be at 2.24 to 2.42 Å."}, "other_spins_with_energies_over_this_lowest_form": [{"unpaired_electrons": 2, "lowest_form_eV": {"r2SCAN_in_the_smaller_cell": 0.7}, "top_of_its_path_eV": {"r2SCAN_in_the_smaller_cell": 2.28}}], "r2SCAN_as_relaxed_by_sites_in_the_supercell_eV": {"144": 2.22, "432": 2.2, "144, for the larger cell's form and saddle": 2.3}, "structures": {"about": "The cells are the host's r²SCAN ones. The atoms are those within 4.5 Å of the guest, in Å from it, as r²SCAN relaxed them. The saddle needn't lie beside the lowest form.", "space_group": "P6_3mc (186)", "conventional_cell_ang": [[2.69, 0.0, 0.0], [-1.345, 2.33, 0.0], [0.0, 0.0, 4.37]], "supercell_ang": [[0.0, 13.979, 0.0], [-12.106, 6.99, 0.0], [0.0, 0.0, 17.479]], "lowest_form": ["Hf 0.00 0.00 0.00", "O -0.15 1.90 -0.36", "O 1.57 -1.08 -0.36", "O -1.74 -1.01 -0.16", "O -0.08 -0.05 -2.21", "O -0.06 -0.03 2.22", "Be 1.27 0.73 1.70", "Be -1.59 -0.92 -1.85", "Be -0.11 1.69 -1.98", "Be 1.41 -0.94 -1.99", "Be 2.67 -0.03 0.31", "Be 1.31 2.32 0.31", "Be -1.52 2.42 0.38", "Be 1.34 -2.53 0.37", "Be -2.91 -0.07 0.42", "Be -1.52 -2.49 0.42", "O 2.67 1.54 -0.23", "O -2.77 1.50 -0.14", "O -0.09 -3.15 -0.14", "Be -1.49 -0.86 2.65", "Be -0.23 1.60 2.76", "Be 1.28 -1.00 2.76", "O 1.28 2.24 2.13", "O 2.58 -0.01 2.14", "O -1.45 2.30 2.04", "O 1.27 -2.40 2.04", "O -2.78 -0.05 2.06", "O -1.43 -2.39 2.06", "O 1.29 2.32 -2.39", "O 2.65 -0.04 -2.39", "Be 2.65 1.53 -1.88", "O -1.49 2.33 -2.40", "O 1.27 -2.46 -2.40", "O -2.81 -0.04 -2.34", "O -1.44 -2.42 -2.34", "Be -2.81 1.52 -1.82", "Be -0.09 -3.19 -1.82", "Be -0.09 -0.05 -4.02", "O 4.00 -0.82 -0.13", "O 1.29 3.88 -0.13", "Be -2.81 1.51 2.60", "Be -0.10 -3.19 2.60", "O -1.48 3.92 -0.14", "O 2.66 -3.24 -0.14", "Be 2.77 1.60 2.75", "O -4.21 -0.83 -0.14", "O -2.82 -3.23 -0.14", "Be 1.28 3.87 -1.81", "Be 4.00 -0.83 -1.81"], "highest_saddle": ["Hf 0.00 0.00 0.00", "O 0.25 1.35 -1.42", "O 1.54 0.46 1.26", "O -1.84 0.17 0.90", "O -0.04 -1.88 0.94", "Be -0.14 -2.09 -0.79", "Be 0.33 1.44 1.70", "O 1.50 -1.05 -1.32", "O -1.47 -1.20 -1.23", "Be -2.22 0.04 -0.60", "Be 1.62 0.52 -1.72", "Be 1.58 -1.10 1.68", "Be -1.56 -1.26 1.62", "Be 0.09 2.86 -0.70", "O 0.09 2.86 0.97", "Be -0.02 1.30 -3.02", "O -2.84 1.23 -1.26", "Be 2.78 -1.87 -0.69", "O 2.87 1.29 -1.35", "Be -1.36 -1.12 -2.95", "Be -2.83 1.22 1.55", "O 2.74 -1.88 0.97", "O 0.04 1.25 3.24", "Be 2.85 1.27 1.57", "Be 1.41 -1.22 -2.98", "Be -2.83 -2.06 -0.65", "O -2.80 -2.03 0.98", "O -1.35 -1.13 3.18", "O -1.33 0.45 -3.40", "O 1.44 0.45 -3.37", "O 1.38 -1.13 3.23", "O 0.00 -3.52 -1.26", "Be 0.01 -3.49 1.52", "O 0.01 -1.90 -3.40", "Be -2.69 2.77 -0.68", "O -2.67 2.74 0.97", "O -1.31 3.52 -1.22", "Be -1.33 0.45 3.70", "Be 2.76 2.81 -0.70", "O 2.75 2.78 0.96", "Be 1.41 0.46 3.75", "O 1.42 3.59 -1.24", "Be -1.32 3.54 1.51", "Be -2.72 1.23 -2.91", "Be 1.43 3.62 1.51", "Be 0.02 -1.90 3.73", "Be 4.13 0.45 -0.70", "O 4.11 0.45 0.96", "O -4.18 0.44 0.97", "O -2.69 1.22 3.16", "Be -4.25 0.48 -0.67", "O -4.05 -1.10 -1.20", "O 4.10 -1.10 -1.24", "Be 2.94 1.34 -3.02", "O 2.77 1.25 3.22", "O 0.03 2.82 -3.46"]}, "warnings_in_any_run_including_those_set_aside": {"cutoff_below_recommended": "The cutoff of 420 eV is below the recommended 500 eV.", "changed_orbitals": "An atom's p, d or f electrons moved to other orbitals or atoms between two SCF runs.", "neb_electronic_states": "The barrier may be based on energies from two different electronic states.", "neb_end_point": "The first end point is at least 0.124 eV higher than another geometry on the same side of the energy maximum, so the barrier from this end point is underestimated.", "changed_spin": "The magnetic moment of an atom or the cell changed by 0.2 Bohr magnetons between two SCF runs.", "barrier_in_doubt": "The path is highest at an end point, so it has no barrier, to the accuracy of force_tolerance.", "lost_moment": "An atom or the cell lost its initial magnetic moment."}, "run_times": ["a first look at one charge, with several r²SCAN relaxations side by side, in our DFT code (145 atoms): 362 s on 16 vCPUs (AMD EPYC).", "a stretch of the search, which is many r²SCAN relaxations and elastic bands, in our DFT code, 16 runs (145 to 433 atoms): 255 to 6,679 s each on 16 vCPUs (AMD EPYC).", "r²SCAN single point, in our DFT code, 6 runs (145 atoms): 12 to 27 s each on 16 vCPUs (AMD EPYC).", "r²SCAN single point, at the higher cutoff and on the finer mesh, in our DFT code, 8 runs (433 atoms): 65 to 82 s each on 16 vCPUs (AMD EPYC).", "relaxations in r²SCAN and then in HSE06, in our DFT code (145 atoms): 98 s on 16 vCPUs (AMD EPYC).", "elastic bands in r²SCAN and then in HSE06, with their ends' relaxations, in our DFT code, 7 runs (145 atoms): 356 to 961 s each on 16 vCPUs (AMD EPYC).", "HSE06 single point, in our DFT code (145 atoms): 87 s on 16 vCPUs (AMD EPYC).", "r²SCAN single points that test a closed shell against spin-polarised states, in our DFT code (433 atoms): 451 s on 16 vCPUs (AMD EPYC).", "r²SCAN and HSE06 single points that test a closed shell against spin-polarised states, in our DFT code, 2 runs (145 atoms): 359 to 426 s each on 16 vCPUs (AMD EPYC)."]}